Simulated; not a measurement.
{"formula": "Re2O5(SO4)2", "space_group": "Pbcm", "property": "one free layer's structure and bands, and the energy to peel it off the crystal", "method": {"name": "r²SCAN+rVV10, with HSE06 for the gap that is marked so", "program": "dft", "known_error": "In our tests its exfoliation energies lay within the wide scatter of measurements for three crystals and 35% under the one measurement for a fourth, the gaps of 11 monolayers were on average a fifth narrower than tunnelling spectra give on a substrate (which itself narrows them), and the ionisation energies of three dichalcogenides were within 0.15 eV of the usual values on a substrate, so that with the narrow gaps their affinities came out 0.4 to 0.6 eV too large, while wide-gap BN's ionisation energy was 1.5 eV too small. Those tests were all without HSE06."}, "notes": ["The layer's other figures leave out spin–orbit coupling.", "The shortest contact between the crystal's layers is O–O.", "The layer was relaxed with about 14 Å of vacuum between its images, keeping its symmetry, and wasn't tested for distortions or unstable vibrations. Its cell is converged to about 0.3% by its stress, with any steps made between relaxations in fixed cells.", "The space group and the ground state are the bulk crystal's, as are the sizes of the errors in the later notes, though their warnings about the method hold for the layer too.", "The remaining notes are on the crystal's structure and ground state.", "The gap in r²SCAN+rVV10 is typically 20 to 30% too narrow, by our tests.", "With spin–orbit coupling a gap in r²SCAN+rVV10 is usually too narrow, so it needn't be nearer the real one than the gap without."], "caution": "Some of these results are doubtful; see the notes after them.", "structure": {"free_layer": {"layer_group_in_its_standard_setting": "pbma", "cell": {"a": 7.097, "b": 16.859, "gamma": 90.0}, "columns": ["element", "x", "y", "height_Å"], "atoms": [["Re", 0.6565, 0.6021, -1.95], ["Re", 0.6565, 0.8979, -1.95], ["Re", 0.8435, 0.1021, -1.95], ["Re", 0.8435, 0.3979, -1.95], ["Re", 0.1565, 0.6021, 1.95], ["Re", 0.1565, 0.8979, 1.95], ["Re", 0.3435, 0.1021, 1.95], ["Re", 0.3435, 0.3979, 1.95], ["S", 0.1313, 0.25, -1.636], ["S", 0.3687, 0.75, -1.636], ["S", 0.25, 0.0, -0.963], ["S", 0.25, 0.5, -0.963], ["S", 0.75, 0.0, 0.963], ["S", 0.75, 0.5, 0.963], ["S", 0.6313, 0.25, 1.636], ["S", 0.8687, 0.75, 1.636], ["O", 0.6032, 0.6243, -3.542], ["O", 0.6032, 0.8757, -3.542], ["O", 0.8968, 0.1243, -3.542], ["O", 0.8968, 0.3757, -3.542], ["O", 0.142, 0.25, -3.057], ["O", 0.358, 0.75, -3.057], ["O", 0.75, 0.0, -2.254], ["O", 0.75, 0.5, -2.254], ["O", 0.1067, 0.0343, -1.849], ["O", 0.1067, 0.4657, -1.849], ["O", 0.3933, 0.5343, -1.849], ["O", 0.3933, 0.9657, -1.849], ["O", 0.6381, 0.1495, -1.722], ["O", 0.6381, 0.3505, -1.722], ["O", 0.8619, 0.6494, -1.722], ["O", 0.8619, 0.8506, -1.722], ["O", 0.0047, 0.1792, -1.149], ["O", 0.0047, 0.3208, -1.149], ["O", 0.4953, 0.6792, -1.149], ["O", 0.4953, 0.8208, -1.149], ["O", 0.2055, 0.75, -0.824], ["O", 0.2945, 0.25, -0.824], ["O", 0.1627, 0.562, -0.119], ["O", 0.1627, 0.9379, -0.119], ["O", 0.3373, 0.062, -0.119], ["O", 0.3373, 0.438, -0.119], ["O", 0.6627, 0.562, 0.119], ["O", 0.6627, 0.9379, 0.119], ["O", 0.8373, 0.062, 0.119], ["O", 0.8373, 0.438, 0.119], ["O", 0.7055, 0.75, 0.824], ["O", 0.7945, 0.25, 0.824], ["O", 0.5047, 0.1792, 1.149], ["O", 0.5047, 0.3208, 1.149], ["O", 0.9953, 0.6792, 1.149], ["O", 0.9953, 0.8208, 1.149], ["O", 0.1381, 0.1495, 1.722], ["O", 0.1381, 0.3505, 1.722], ["O", 0.3619, 0.6494, 1.722], ["O", 0.3619, 0.8506, 1.722], ["O", 0.6067, 0.0343, 1.849], ["O", 0.6067, 0.4657, 1.849], ["O", 0.8933, 0.5343, 1.849], ["O", 0.8933, 0.9657, 1.849], ["O", 0.25, 0.0, 2.254], ["O", 0.25, 0.5, 2.254], ["O", 0.642, 0.25, 3.057], ["O", 0.858, 0.75, 3.057], ["O", 0.1032, 0.6243, 3.542], ["O", 0.1032, 0.8757, 3.542], ["O", 0.3968, 0.1243, 3.542], ["O", 0.3968, 0.3757, 3.542]], "relaxed_in": "r²SCAN+rVV10"}, "bulk_crystal": {"cell": {"a": 7.062, "b": 7.145, "c": 16.888}, "sites": [["Re", "8e", 0.233, 0.1577, 0.1021], ["S", "4c", 0.643, 0.25, 0], ["S", "4d", 0.2627, 0.872, 0.25], ["O", "4c", 0.1916, 0.25, 0], ["O", "4d", 0.0608, 0.8775, 0.25], ["O", "4d", 0.3647, 0.7016, 0.25], ["O", "8e", 0.0049, 0.1151, 0.1239], ["O", "8e", 0.2322, 0.6094, 0.5361], ["O", "8e", 0.2755, 0.1421, 0.6503], ["O", "8e", 0.3397, 0.5075, 0.6792], ["O", "8e", 0.4763, 0.6569, 0.0605]], "relaxed_in": "r²SCAN+rVV10", "starting_structure": "a measured one from the Crystallography Open Database"}}, "values": {"exfoliation_energy_meV_per_Å2": 19.9, "exfoliation_energy_meV_per_atom": 35, "layer_band_gap_eV": 2.63, "layer_gap_is_direct": true, "layer_valence_top_at": "Γ", "layer_conduction_bottom_at": "Γ", "layer_band_gap_hse06_eV": 3.72, "layer_band_gap_with_spin_orbit_eV": 2.51, "layer_ionisation_energy_eV": 8.81, "layer_electron_affinity_eV": 6.18, "layer_magnetic_order": "none", "layer_thickness_between_outermost_nuclei_Å": 7.08, "layer_strain_when_freed_percent": {"least": -0.7, "greatest": -0.2}, "layer_spacing_in_the_crystal_Å": 7.06, "shortest_contact_between_layers_Å": 2.74}, "ground_state": {"method": "r²SCAN+rVV10", "program": "dft", "energy_above_hull_meV_per_atom": 0, "magnetic_order": "none"}, "notes_on_the_results": {"notes": ["Where the edges lie is less sure than the gap, since other valleys may come close.", "In HSE06, by the DFT code, at the same positions and without spin–orbit coupling, the layer's gap is 3.72 eV, direct or nearly so. The crystal's gap in HSE06 is 3.69 eV.", "In the DFT code's r²SCAN+rVV10, the layer's gap is 2.51 eV with spin–orbit coupling and 2.63 eV without. The edges weren't searched for, so the gap with it may be narrower.", "The remaining notes are on the crystal's structure and ground state.", "The ground state's band edges weren't searched for again with spin–orbit coupling, so its gap with that may be too wide."]}, "run_times": {"this_property": ["r²SCAN+rVV10 single point, 10 runs (68 atoms): from 22 s (4 k-points, cell with vacuum) to 50 s (32 k-points) on 16 vCPUs (Intel Xeon), summing to 6.3 min.", "r²SCAN+rVV10 relaxation in a fixed cell, 4 runs (68 atoms, 8 k-points, cell with vacuum): from 64 s to 1.7 min (both of those: 7 steps) on 16 vCPUs (Intel Xeon), summing to 5.3 min.", "r²SCAN+rVV10 single point with band energies, 4 runs (68 atoms, cell with vacuum): from 35 s (4 k-points, bands at 10 k-points) to 2.5 min (4 k-points, bands at 48 k-points) on 16 vCPUs (Intel Xeon), summing to 5.9 min.", "HSE06 single point with band energies, 2 runs (68 atoms): 94 s (12 k-points, bands at 4 k-points) and 99 s (3 k-points, bands at 1 k-point, cell with vacuum) on 32 vCPUs (Intel Xeon).", "r²SCAN+rVV10+SOC single point with band energies (68 atoms, 4 k-points, bands at 11 k-points, cell with vacuum): 2.3 min on 16 vCPUs (Intel Xeon).", "Together these used 7.0 vCPU-hours."]}}